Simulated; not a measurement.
{"formula": "SmPdSn", "space_group": "Pnma", "property": "surface energy and work function", "of": {"face": "(1 0 1)", "termination": "Sm, with SmPdSn at 0.12 Å beneath it as cut"}, "method": {"name": "r²SCAN on a slab", "program": "our DFT code", "known_error": "In our r²SCAN tests, work functions were 0.2 eV too low on average and up to 0.7 (37 faces of 16 crystals), and five elements' mean surface energies within 21% of measurement; compounds' are untested."}, "notes": ["The surface stress is rough: in our test on one face of a metal, it went from 0.8 to 1.9 N/m with the mesh and the thickness.", "The cut breaks 11.8 Sm–Pd (3.14 to 3.41 Å), 11.8 Sm–Sn (3.31 to 3.33 Å), 3.9 Pd–Sn (2.73 Å) and 3.9 Sm–Sm (3.76 Å) bonds per nm², for the two new faces together.", "The slab is bare and stoichiometric. A learned potential (PET-OMat) chose its cut and starting positions, from which r²SCAN relaxed it. A reconstruction may have been missed, and no other thickness was tried.", "The values leave out spin–orbit coupling.", "The remaining notes are on the crystal's structure and ground state.", "Sm is calculated as trivalent, with its 4f electrons held in the core, so their moment and levels are left out. Its PAW file is pslibrary's, regenerated with an added f projector that was set by agreement with VASP.", "The ground state's values with spin–orbit coupling are our DFT code's without it, plus the changes that VASP finds in r²SCAN, since our DFT code can't add it with our PAW files that hold 4f electrons in the core."], "caution": "The crystal's structure or ground state is in some doubt; see the notes after the results.", "structure": {"cell": {"a": 7.383, "b": 4.664, "c": 7.968}, "sites": [["Sm", "4c", -0.0108, 0.25, 0.2053], ["Pd", "4c", 0.2005, 0.25, 0.5838], ["Sn", "4c", 0.3077, 0.25, 0.9121]], "relaxed_in": "r²SCAN", "starting_structure": "a measured one from the Crystallography Open Database", "slab": {"atoms": 24, "thickness_A": 10.8, "surface_cell": {"a": 4.66, "b": 10.86, "gamma": 90.0}}}, "values": {"surface_energy_J_per_m2": 1.0, "work_function_eV": 3.19, "tensile_surface_stress_averaged_over_directions_N_per_m": 0.5, "outer_atoms_move_out_from_slab_middle_A": {"Sm": -0.19}}, "ground_state": {"method": "r²SCAN", "program": "our DFT code", "energy_above_hull_meV_per_atom": 0, "magnetic_order_without_4f_moments": "none"}, "notes_on_the_results": {"notes": ["The remaining notes are on the crystal's structure and ground state.", "Learned potentials relaxed some other structures of this formula and put them higher, and DFT didn't calculate them, so one may still be lower."]}, "run_times": {"this_property": ["The learned potential PET-OMat, first guess at the structure, which DFT may not use (12 atoms): 9 s on 4 vCPUs (AMD EPYC).", "The learned potential PET-OMat, screening and relaxations of candidate slabs, 3 runs (at most 112 atoms): from 50 s (1 face) to 2.9 min (13 faces) on 16 vCPUs, summing to 4.8 min.", "Our DFT code, r²SCAN relaxation in a fixed cell (24 atoms, 32 k-points, cell with vacuum, 6 steps): 92 s on 4 vCPUs (AMD EPYC).", "Our DFT code, r²SCAN relaxation in a fixed cell, 3 runs (24 atoms, 40 k-points, cell with vacuum): from 58 s (6 steps) to 62 s (5 steps) on 16 vCPUs (Intel Xeon), summing to 3.0 min.", "Our DFT code, r²SCAN single point, 3 runs: from 64 s (24 atoms, 60 k-points, cell with vacuum) to 2.0 min (12 atoms, 720 k-points) on 4 vCPUs (Intel Xeon 6975P-C), summing to 4.4 min.", "Our DFT code, r²SCAN single point, 4 runs: from 30 s (12 atoms, 864 k-points) to 88 s (24 atoms, 96 k-points, cell with vacuum) on 16 vCPUs (Intel Xeon), summing to 4.3 min.", "Together these used 3.6 vCPU-hours.", "These runs were for 4 cuts of its faces together."]}}